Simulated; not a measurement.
{"material": "amorphous SiO₂/largely crystalline HfO₂ with an oxide layer of 75% Y and 25% Rb", "family": "dipole layers between amorphous silica and largely crystalline hafnia", "design": {"dopant": "Y", "codopant": "Rb", "share": 25}, "added_cations_1e14_per_cm2": {"Rb": 1.81, "Y": 5.44}, "method": "Learned potentials made this structure. NEP89 quenched the two films, and PET-MAD relaxed them, and then, with every mass set to 25 u, melted the middle of the stack at 5000 K, held it at 3200 K for 4.5 ps, cooled it to 1400 K in 9 ps and then to 100 K, and relaxed it. r²SCAN at 500 eV (PAW, Γ point, dipole correction) then relaxed it for up to 12 steps, towards 0.12 eV/Å. Atoms tagged 0 stayed where the potentials put them, and those tagged 2 moved as one body. The undoped stacks' and crystalline oxides' values were calculated beforehand in the DFT code, with the same PAW files. A threshold shift is the vacuum step of a blank, which is the same stack with a layer of HfO₂, less this stack's.", "check_against_measurements": "This method missed its check: for six elements, differences between mean shifts were 0.32 V off, where 0.25 was allowed and predicting no change gives 0.44. That supports a large change's direction, and not its size. The other quantities are unchecked. No measured shift was compared for Rb. Measured with Y alone, in other stacks: −0.14 V for 0.1 nm of its oxide, and −0.22 V for 0.7 nm (Zheng et al., IEEE Transactions on Electron Devices, 2022).", "limits": "There is no silicon channel, gate metal or fixed charge, and the layer was put at the interface by hand. The potentials have no explicit long-range electrostatics. PET-MAD's energies favour large dipoles more than r²SCAN's do, so it probably exaggerates differences between layers. The slab's free faces can set its gap. The melt's height is fixed by an assumed volume for each oxide, which the added thickness mostly repeats.", "note": "This is one small glass. Its step scatters from glass to glass by 0.6 to 1.2 V, depending on the layer, so only the mean of many is a prediction. A state's shares are as the DFT code divides it among the atoms, and another division would give other shares.", "zero_of_the_shifts": "The blank only adds HfO₂ to HfO₂, which should shift nothing, yet its vacuum step lies 0.26 ± 0.05 V from that of the stack with no layer, for an unknown cause. So the zero of these shifts is unsure by about that much, and those from the blank were mostly more negative than the measured ones.", "threshold_shift_of_all_cells_V": {"mean": -1.014, "standard_error": 0.09, "cells": 125, "mean_from_the_stack_with_no_layer": -0.749}, "r2SCAN": {"vacuum_step_hafnia_less_silica_eV": 1.317, "slab_gap_eV": 2.836, "highest_filled_state_shares": {"Si": 0.0, "O": 0.96, "Hf": 0.04, "Y": 0.0, "Rb": 0.0}, "lowest_empty_state_shares": {"Si": 0.3, "O": 0.66, "Hf": 0.0, "Y": 0.02, "Rb": 0.03}, "threshold_shift_V": -3.4, "largest_force_left_eV_per_angstrom": 0.261, "dopants": {"Rb": {"effective_coordination_number": 8.66, "oxygen_bond_angstrom": 2.976, "share_of_its_oxygens_on_Si": 0.9, "share_of_its_oxygens_on_Hf": 0.15}, "Y": {"effective_coordination_number": 4.74, "oxygen_bond_angstrom": 2.213, "share_of_its_oxygens_on_Si": 0.42, "share_of_its_oxygens_on_Hf": 0.62}}, "Si_O_Si_bridges": 42, "oxygens_on_one_Si": 13, "O_O_bonds": 0}, "structure_from_the_learned_potentials": {"cell_angstrom": [10.5, 10.5, 29.0], "elements": "Si Si Si O O Si O Si O O O O O Si O Si O Si O O O Si O O Si O O O O O Si Si Si O Si Si O Si O O O O Si O Si O O O O O Si Si O O O Si Si O O O Si O O Si O O O O O O O O Hf O O O Hf O O O O O O O O O O O Hf Hf O O O O Hf O Hf Hf Hf Hf Hf O O O O Hf O Hf O Hf Hf O O O O Hf O O Hf O Hf Hf Hf O O Hf Hf O Hf Hf O O O O Hf O O O O O O O O O O Y O Y Y O O Y O Y Rb O O O O O Rb Y", "tags": "100000100111101010100010000011111100110000011010001111111110111101101000122212212212222111111221112121211212122211211122211221112212212111221221111111111111111111", "positions_angstrom": [[0.533, 7.085, 12.888], [4.351, 6.326, 8.758], [2.448, 8.462, 7.91], [2.838, 4.144, 6.069], [7.627, 9.33, 5.212], [5.653, 1.527, 7.659], [4.838, 0.92, 8.882], [7.677, 0.293, 5.906], [6.146, 0.677, 6.34], [1.834, 6.948, 11.89], [9.266, 1.23, 9.574], [4.004, 6.444, 10.326], [4.504, 2.018, 13.128], [7.079, 5.138, 6.012], [6.923, 9.416, 14.562], [1.261, 4.443, 6.319], [0.868, 2.745, 10.016], [0.442, 7.311, 6.26], [3.693, 0.589, 10.977], [1.574, 8.473, 6.526], [0.241, 3.421, 5.518], [9.214, 2.897, 5.834], [5.669, 10.195, 12.412], [8.537, 1.519, 5.175], [8.112, 7.9, 5.842], [5.745, 7.101, 8.6], [7.882, 7.853, 7.463], [10.353, 6.924, 7.711], [0.054, 6.102, 9.96], [8.303, 9.925, 12.137], [0.068, 7.546, 9.236], [9.785, 9.484, 11.593], [6.925, 9.308, 12.964], [0.05, 8.643, 12.706], [7.291, 6.694, 8.452], [4.309, 4.074, 6.748], [4.785, 6.279, 18.334], [6.624, 4.974, 16.028], [3.362, 9.729, 8.257], [4.557, 2.524, 7.06], [8.149, 4.062, 5.45], [8.451, 0.153, 7.324], [8.473, 1.536, 8.192], [9.688, 8.645, 10.141], [3.354, 0.401, 9.395], [7.405, 5.312, 7.604], [1.478, 8.314, 9.193], [3.285, 7.091, 7.824], [7.002, 2.208, 8.262], [9.685, 7.836, 5.407], [5.037, 1.114, 11.929], [8.96, 5.598, 10.964], [8.06, 6.55, 9.855], [3.821, 5.33, 12.612], [9.741, 6.208, 12.299], [8.799, 2.754, 15.17], [0.429, 1.233, 9.979], [0.178, 0.374, 11.348], [8.79, 2.445, 13.567], [4.376, 4.826, 8.182], [2.894, 5.828, 11.397], [5.101, 4.41, 16.325], [2.037, 4.73, 10.535], [0.669, 4.388, 9.626], [0.984, 4.418, 7.939], [1.729, 0.647, 9.209], [6.24, 1.852, 11.142], [9.368, 2.627, 7.432], [7.363, 5.669, 17.321], [7.318, 6.586, 5.277], [1.026, 5.926, 5.682], [5.529, 4.662, 5.822], [1.209, 9.864, 19.688], [3.759, 6.296, 22.002], [6.246, 1.049, 23.761], [3.759, 9.795, 22.004], [6.573, 2.735, 19.7], [6.289, 6.296, 21.804], [1.042, 6.292, 21.826], [7.562, 4.614, 19.9], [6.246, 4.547, 23.759], [3.447, 1.042, 23.822], [5.181, 0.989, 20.179], [8.686, 8.043, 23.825], [1.001, 4.542, 23.782], [6.246, 8.052, 23.754], [9.016, 2.789, 22.01], [10.077, 3.727, 15.554], [6.608, 9.672, 19.726], [3.768, 8.134, 18.546], [5.129, 8.028, 20.203], [10.44, 4.491, 20.178], [4.912, 0.743, 16.296], [6.288, 9.803, 21.8], [2.298, 6.293, 23.405], [5.06, 4.463, 20.121], [1.175, 6.398, 19.591], [1.327, 3.2, 16.427], [10.134, 1.04, 22.305], [9.029, 1.038, 18.106], [7.539, 9.794, 23.389], [10.402, 1.112, 20.122], [1.043, 9.794, 21.824], [7.617, 9.764, 17.597], [2.362, 2.176, 15.194], [2.298, 2.791, 23.405], [5.119, 2.693, 18.291], [10.131, 4.54, 22.307], [7.571, 7.849, 19.53], [7.539, 6.293, 23.392], [2.298, 9.793, 23.406], [9.015, 9.791, 22.008], [10.364, 8.107, 20.095], [2.656, 9.883, 18.189], [6.291, 2.792, 21.802], [1.264, 2.788, 19.737], [2.649, 2.577, 17.978], [7.865, 2.709, 18.171], [7.539, 2.79, 23.391], [3.446, 8.043, 23.821], [4.877, 4.545, 22.286], [3.968, 4.392, 18.232], [6.33, 6.196, 19.679], [1.043, 2.787, 21.823], [3.762, 2.794, 22.006], [5.91, 9.576, 16.318], [3.898, 0.978, 18.568], [2.356, 4.661, 19.463], [4.876, 8.047, 22.283], [4.878, 1.045, 22.285], [7.712, 0.842, 19.759], [1.002, 8.044, 23.782], [8.685, 4.54, 23.823], [2.39, 8.074, 20.045], [10.132, 8.043, 22.307], [0.066, 2.678, 18.054], [2.46, 1.1, 20.026], [2.223, 7.048, 17.78], [1.002, 1.044, 23.782], [8.688, 1.039, 23.824], [10.366, 9.941, 18.116], [9.016, 6.292, 22.013], [3.445, 4.544, 23.82], [5.176, 9.731, 18.333], [2.544, 4.738, 16.5], [9.203, 8.116, 18.138], [6.695, 7.863, 12.317], [8.132, 2.675, 11.617], [9.082, 4.487, 18.34], [8.942, 1.425, 16.093], [9.549, 4.15, 10.331], [4.481, 2.496, 15.229], [1.031, 6.828, 14.377], [6.001, 5.931, 12.733], [1.722, 2.707, 12.718], [4.415, 8.212, 16.323], [6.457, 5.936, 14.744], [7.637, 4.843, 11.698], [10.289, 6.274, 18.111], [7.396, 3.592, 15.484], [6.711, 9.473, 9.804], [2.715, 6.756, 15.759]]}, "structure_after_r2SCAN": {"cell_angstrom": [10.5, 10.5, 29.0], "elements": "Si Si Si O O Si O Si O O O O O Si O Si O Si O O O Si O O Si O O O O O Si Si Si O Si Si O Si O O O O Si O Si O O O O O Si Si O O O Si Si O O O Si O O Si O O O O O O O O Hf O O O Hf O O O O O O O O O O O Hf Hf O O O O Hf O Hf Hf Hf Hf Hf O O O O Hf O Hf O Hf Hf O O O O Hf O O Hf O Hf Hf Hf O O Hf Hf O Hf Hf O O O O Hf O O O O O O O O O O Y O Y Y O O Y O Y Rb O O O O O Rb Y", "tags": "100000100111101010100010000011111100110000011010001111111110111101101000122212212212222111111221112121211212122211211122211221112212212111221221111111111111111111", "positions_angstrom": [[0.474, 6.934, 12.811], [4.351, 6.326, 8.758], [2.448, 8.462, 7.91], [2.838, 4.144, 6.069], [7.627, 9.33, 5.212], [5.653, 1.527, 7.659], [4.8, 0.931, 8.856], [7.677, 0.293, 5.906], [6.146, 0.677, 6.34], [1.736, 6.969, 11.737], [9.241, 1.2, 9.572], [3.995, 6.392, 10.332], [4.335, 1.933, 13.08], [7.079, 5.138, 6.012], [6.758, 8.932, 14.353], [1.261, 4.443, 6.319], [0.797, 2.715, 10.082], [0.442, 7.311, 6.26], [3.629, 0.5, 10.947], [1.574, 8.473, 6.526], [0.241, 3.421, 5.518], [9.214, 2.897, 5.834], [5.663, 10.171, 12.338], [8.537, 1.519, 5.175], [8.112, 7.9, 5.842], [5.745, 7.101, 8.6], [7.882, 7.853, 7.463], [10.353, 6.924, 7.711], [0.106, 6.028, 9.9], [8.243, 9.729, 12.059], [0.1, 7.488, 9.252], [9.77, 9.362, 11.623], [6.825, 9.122, 12.786], [-0.023, 8.5, 12.77], [7.291, 6.694, 8.452], [4.309, 4.074, 6.748], [4.623, 5.527, 17.984], [6.383, 4.534, 15.695], [3.362, 9.729, 8.257], [4.557, 2.524, 7.06], [8.149, 4.062, 5.45], [8.451, 0.153, 7.324], [8.473, 1.536, 8.192], [9.711, 8.548, 10.156], [3.315, 0.4, 9.377], [7.405, 5.312, 7.604], [1.486, 8.3, 9.185], [3.285, 7.091, 7.824], [7.002, 2.208, 8.262], [9.685, 7.836, 5.407], [4.934, 1.058, 11.905], [8.852, 5.519, 10.905], [8.078, 6.546, 9.82], [3.637, 5.36, 12.662], [9.651, 6.119, 12.195], [8.464, 2.209, 14.907], [0.408, 1.187, 10.028], [0.153, 0.249, 11.331], [8.534, 2.078, 13.283], [4.376, 4.826, 8.182], [2.809, 5.83, 11.361], [4.785, 4.146, 15.789], [2.038, 4.673, 10.506], [0.636, 4.364, 9.616], [0.984, 4.418, 7.939], [1.693, 0.662, 9.176], [6.054, 1.852, 11.051], [9.368, 2.627, 7.432], [7.124, 5.128, 17.04], [7.318, 6.586, 5.277], [1.026, 5.926, 5.682], [5.529, 4.662, 5.822], [0.783, 9.01, 19.25], [3.337, 5.48, 21.577], [5.824, 0.233, 23.336], [3.337, 8.979, 21.579], [6.105, 1.989, 19.229], [5.866, 5.48, 21.379], [0.619, 5.476, 21.4], [7.195, 3.794, 19.464], [5.823, 3.731, 23.334], [3.025, 0.226, 23.397], [4.747, 0.269, 19.697], [8.264, 7.227, 23.4], [0.579, 3.726, 23.356], [5.824, 7.236, 23.329], [8.593, 1.973, 21.585], [9.746, 3.129, 15.375], [6.217, 8.912, 19.335], [3.427, 7.283, 18.139], [4.722, 7.268, 19.787], [10.032, 3.68, 19.731], [4.47, 0.002, 15.952], [5.866, 8.986, 21.375], [1.876, 5.477, 22.98], [4.668, 3.67, 19.698], [0.784, 5.517, 19.208], [0.937, 2.188, 16.042], [9.711, 0.224, 21.88], [8.609, 0.237, 17.736], [7.117, 8.978, 22.964], [9.97, 0.261, 19.702], [0.62, 8.978, 21.399], [7.228, 9.023, 17.233], [1.917, 1.132, 14.824], [1.875, 1.975, 22.979], [4.651, 2.062, 17.698], [9.708, 3.724, 21.882], [7.222, 7.128, 19.205], [7.117, 5.477, 22.966], [1.876, 8.977, 22.98], [8.593, 8.975, 21.583], [9.97, 7.268, 19.674], [2.272, 9.016, 17.758], [5.868, 1.976, 21.377], [0.846, 1.917, 19.346], [2.193, 1.76, 17.622], [7.431, 1.917, 17.747], [7.116, 1.974, 22.966], [3.024, 7.227, 23.396], [4.455, 3.729, 21.86], [3.516, 3.818, 17.93], [6.081, 5.434, 19.318], [0.621, 1.971, 21.398], [3.339, 1.978, 21.581], [5.527, 8.883, 15.984], [3.461, 0.169, 18.124], [1.976, 3.778, 19.195], [4.454, 7.231, 21.858], [4.456, 0.229, 21.86], [7.287, 0.094, 19.373], [0.58, 7.228, 23.357], [8.263, 3.724, 23.398], [1.967, 7.202, 19.518], [9.709, 7.227, 21.882], [-0.363, 1.808, 17.685], [2.034, 0.226, 19.597], [2.24, 5.727, 17.393], [0.58, 0.228, 23.357], [8.266, 0.223, 23.398], [9.943, 9.109, 17.69], [8.594, 5.476, 21.588], [3.023, 3.728, 23.395], [4.781, 8.935, 17.934], [2.343, 3.588, 15.798], [8.787, 7.269, 17.717], [6.507, 7.766, 11.99], [7.976, 2.602, 11.408], [8.738, 3.671, 17.879], [8.584, 0.796, 15.68], [9.468, 4.13, 10.201], [4.013, 1.977, 15.218], [1.009, 6.318, 14.166], [5.872, 5.848, 12.583], [1.596, 2.899, 12.759], [4.166, 7.4, 15.898], [6.523, 5.609, 14.494], [7.513, 4.77, 11.551], [9.998, 5.485, 17.684], [7.102, 3.098, 15.247], [6.694, 9.503, 9.724], [2.834, 5.71, 15.259]]}, "run_times": ["melt and quench of 2 cells with the learned potential PET-MAD, 64 runs (162 atoms): 2,376 to 4,956 s each on 4 vCPUs (AMD EPYC, Intel Xeon).", "r²SCAN relaxation, 126 runs (162 atoms): 130 to 880 s each on 16 vCPUs (AMD EPYC, Intel Xeon).", "HSE06 single point, 4 runs (162 atoms): 788 to 1,684 s each on 16 vCPUs (Intel Xeon)."]}